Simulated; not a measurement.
{"formula": "CsCu3O2", "space_group": "P-3m1", "property": "Raman spectrum", "method": {"name": "harmonic modes at Γ, from force constants, Born charges and Raman tensors by perturbation theory in r²SCAN, with Placzek's formula for a powder's areas at 532 nm and 300 K, off resonance", "program": "The DFT code, with our own scripts for the modes, their symmetries and their areas", "known_error": "In our tests on 40 insulators, half of 110 measured Raman lines were met within 1.4%, and nine in ten within 7%; the line of largest area was the one that is measured strongest in 8 of 10 crystals (whose spectra we took from memory), and no efficiency was set against a measured one."}, "notes": ["Strongest means of largest area. Widths aren't calculated, and a narrow line may stand taller.", "Only a few kinds of bond are examined in naming a mode's motion, so it may also stretch others.", "The remaining notes are on the crystal's structure and ground state.", "r²SCAN puts Cu's and Ag's filled d levels too high, so such a compound's gap is typically 0.8 to 1.5 eV too narrow, and can close."], "caution": "Some of these results are doubtful; see the notes after them.", "values": {"lines_allowed_by_symmetry": 2, "strongest_line_cm-1": 512, "strongest_line_percent_of_area": 74, "strongest_line_efficiency_1e-9_per_cm_per_sr": 77, "total_efficiency_1e-9_per_cm_per_sr": 100, "lines": [{"frequency_cm-1": 459, "symmetry": "Eg", "area_percent_of_strongest": 36, "kinetic_energy_and_motion": "O 100%; stretches Cu–O"}, {"frequency_cm-1": 512, "symmetry": "A1g", "area_percent_of_strongest": 100, "kinetic_energy_and_motion": "O 100%; stretches Cu–O"}], "optical_modes_by_where_symmetry_allows_them": {"Raman": "A1g + Eg", "infrared": "3A2u + 4Eu", "neither Raman nor infrared": "A1u"}, "mean_electronic_permittivity": 4.49}, "structure": {"cell": {"a": 5.106, "c": 5.59}, "sites": [["Cs", "1a", 0, 0, 0], ["Cu", "3f", 0.5, 0, 0.5], ["O", "2d", "1/3", "2/3", 0.3047]], "relaxed_in": "r²SCAN", "starting_structure": "a measured one from the Crystallography Open Database"}, "ground_state": {"method": "r²SCAN", "program": "dft", "energy_above_hull_meV_per_atom": 0, "magnetic_order": "none"}, "notes_on_the_results": {"notes": ["In the vibration at 512 cm⁻¹, with the largest move of an atom taken as 0.1 Å, the first-order changes of length include +0.06 Å for Cu–O (1.83 Å long) and −0.05 Å for Cs–O (3.40 Å long).", "With a least direct gap of only 1.80 eV in r²SCAN, the Raman strengths are rough, and in our test a gap of 1.2 eV gave ZnO the wrong strongest line. They grow fast as a gap narrows, so any error in the gap shows in them, and a laser of 2.33 eV that is near the real gap, or above it, gives other strengths, by resonance.", "A separate calculation of its harmonic spectrum, by frozen waves, found no imaginary mode at its own wavevectors."]}, "run_times": {"this_property": ["r²SCAN DFPT Γ-point phonons, permittivity and Born charges with their ground state (6 atoms, 135 k-points, further k-points of its own for the field's response): 24 s on 16 vCPUs (AMD EPYC).", "r²SCAN DFPT Γ-point phonons with their ground state (6 atoms, 486 k-points): 27 s on 16 vCPUs (AMD EPYC).", "r²SCAN DFPT Raman tensors and χ⁽²⁾ with their ground state (6 atoms, 100 k-points, 448-point k-mesh for the density and further k-points of its own for the field's response): 30 s on 16 vCPUs (AMD EPYC).", "Together these used 22 vCPU-minutes."]}}